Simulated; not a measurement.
{"formula": "LiZn2GaCl6", "space_group": "C2/c", "property": "electric field gradients and quadrupole couplings", "method": {"name": "r²SCAN+rVV10", "program": "dft", "known_error": "In our tests on 74 crystals, 83 quadrupole couplings of various elements lay typically 10% from the measured ones, and within 25% four times in five, though small ones can be far off."}, "notes": ["The gradients are for atoms at rest. Vzz is the tensor's principal value of largest size. A coupling is the size of eQVzz/h, for the isotope's tabulated quadrupole moment Q (Stone, IAEA, INDC(NDS)-0833, 2021). A site's number counts its element's sites in the structure's order.", "The remaining notes are on the crystal's structure and ground state.", "The gap of a halide in r²SCAN+rVV10 is typically 25 to 35% too narrow, by our tests."], "caution": "Some of these results are doubtful; see the notes after them.", "structure": {"cell": {"a": 12.958, "b": 11.648, "c": 7.084, "beta": 110.99}, "sites": [["Li", "4e", 0, 0.1979, 0.25], ["Zn", "8f", 0.1922, 0.4282, 0.7067], ["Ga", "4e", 0, 0.8581, 0.25], ["Cl", "8f", 0.1313, 0.2605, 0.5524], ["Cl", "8f", 0.1209, 0.0632, 0.1658], ["Cl", "8f", 0.1303, 0.4261, 0.9766]], "relaxed_in": "r²SCAN+rVV10", "starting_structure": "a calculated one from the Alexandria database"}, "values": {"sites": {"Li": {"Vzz_1e21_V_per_m2": -0.089, "asymmetry": 0.01, "isotope": "7Li", "quadrupole_coupling_size_MHz": 0.086, "highest_NQR_line_MHz": 0.043}, "Zn": {"Vzz_1e21_V_per_m2": -1.89, "asymmetry": 0.99, "isotope": "67Zn", "quadrupole_coupling_size_MHz": 5.56, "highest_NQR_line_MHz": 1.47}, "Ga": {"Vzz_1e21_V_per_m2": -1.68, "asymmetry": 0.22, "isotope": "69Ga", "quadrupole_coupling_size_MHz": 6.97, "highest_NQR_line_MHz": 3.51}, "Cl1": {"Vzz_1e21_V_per_m2": 11.1, "asymmetry": 0.27, "Vzz_axis": "towards a neighbouring Zn", "isotope": "35Cl", "quadrupole_coupling_size_MHz": 22.0, "highest_NQR_line_MHz": 11.1}, "Cl2": {"Vzz_1e21_V_per_m2": 10.2, "asymmetry": 0.26, "Vzz_axis": "towards a neighbouring Zn", "isotope": "35Cl", "quadrupole_coupling_size_MHz": 20.1, "highest_NQR_line_MHz": 10.2}, "Cl3": {"Vzz_1e21_V_per_m2": 11.8, "asymmetry": 0.94, "Vzz_axis": "at 34° to its shortest bond (to Zn)", "isotope": "35Cl", "quadrupole_coupling_size_MHz": 23.3, "highest_NQR_line_MHz": 13.2}}}, "ground_state": {"method": "r²SCAN+rVV10", "program": "dft", "energy_above_hull_meV_per_atom": 88, "magnetic_order": "none"}, "notes_on_the_results": {"notes": ["By Löwdin's projections, Cl1's p orbital along the axis of Vzz holds 1.80 electrons, and the two across it 1.92 each on average; Cl2's p orbital along the axis of Vzz holds 1.80 electrons, and the two across it 1.90 each on average; Cl3's p orbital along the axis of Vzz holds 1.79 electrons, and the two across it 1.93 each on average. These counts move charge from anions to cations, so they compare only between sites with like neighbours, and to about 0.03 electron. In our tests an imbalance of under 0.2 electron followed the gradient poorly.", "Where the asymmetry is near 1, Vzz's sign and axis say little."]}, "run_times": {"this_property": ["r²SCAN+rVV10 single point with electric field gradients (20 atoms, 90 k-points): 21 s on 16 vCPUs (Intel Xeon).", "r²SCAN+rVV10 single point (20 atoms, 90 k-points): 38 s on 16 vCPUs (Intel Xeon).", "Together these used 16 vCPU-minutes."]}}